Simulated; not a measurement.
{"material": "amorphous La₀.₈Hf₀.₂O₁.₃₇N₀.₁₅ on Si", "family": "amorphous insulators on silicon, germanium and other cubic channels", "design": {"channel": "Si", "host": "La", "guest": "Hf", "share": 0.2, "nitrogen": 0.1}, "what": "one periodic stack of amorphous La₀.₈Hf₀.₂O₁.₃₇N₀.₁₅ and Si(001), with two interfaces", "formula": "Hf8La32N8O68Si88", "method": "A stack is periodic, with two abrupt interfaces on Si(001), and has no native oxide, interlayer, hydrogen or fixed charge. The insulator has just enough extra anions to take the electrons of the faces' cut bonds. The insulator was melted and quenched between the faces by the learned potential PET-MAD, with every mass set to 25 u, under restraints that keep the channel whole, its back bonds free of anions, the anions apart and the film unpolarised. Then r²SCAN relaxed it for up to about eight steps at one k-point, with the channel's inner planes held, and lined up the two sides by the potentials at their atoms. The insulator's edges are medians over 6 cells of the glass alone, which PET-MAD quenched and r²SCAN relaxed. They are from PBE0 with 1/ε∞ of exact exchange, in one snapshot of PET-MAD's zero-point and 300 K vibrations. The channel's edges are HSE06's at r²SCAN's lattice, with the valence edge raised as spin–orbit coupling raises r²SCAN's. The code is our DFT code, but for the channel's lattice and spin–orbit shift and the glass's ε∞, which are VASP's.", "check_against_measurements": {"summary": "This method failed its check, against internal photoemission from one group on 12 channels and photoemission from seven groups on silicon. Between channels, a change in the insulator's conduction edge over the channel's valence edge was 0.68 eV off (root mean square), where 0.5 was allowed and predicting no change gives 0.70. A change of insulator was 0.69 eV off for electrons, against 0.64, and 0.87 for holes, against 0.92. Without silica, both were about twice as far off as predicting no change. Against internal photoemission, the conduction edges of insulators other than silica lay 0.5 eV too low on silicon, on average, and 0.5 eV too high on germanium. Barriers for holes were 0.7 eV too high on average, and Al₂O₃'s and HfO₂'s on silicon 0.9 to 2.3 eV too high. Nine of the alloy channels weren't compared, SiGe among them. The channel's gap, which the barrier for electrons subtracts, is unchecked, as are the density, the permittivity and the bonds.", "properties": {}}, "caveats": ["The potential feels no long-range field, and it sets where the ions near the interface end up, and so the interface's dipole. Melting eight pairs again in r²SCAN moved their mean barriers by up to 0.7 eV, and the standard errors leave that out.", "A stack has a gap if r²SCAN gives it over 0.3 eV at its one k-point. The others are averaged in, and the mean is unsound if they are the majority.", "By our own rule, a cell is partly crystallised if its cations' strongest Bragg peak is over half a perfect crystal's. Glassy ones have 0.15 to 0.4 of it, and some lie between.", "The hybrid's gaps of these glasses can miss those of real films by about 2 eV either way. Silica's is 9.9 eV against a measured 8.9 (Afanas'ev and Stesmans, 2000)."], "against_photoemission": "This very pair wasn't compared. In the check's AlLaO₃ on Si, the insulator's conduction edge over the channel's valence edge is within 0.1 eV of one group's measured value, and the barrier for holes is 0.36 eV above what follows from that group's gap of the insulator. In the check's LaLuO₃ on Si, the insulator's conduction edge over the channel's valence edge is 0.12 eV below one group's measured value, and the barrier for holes is 0.21 eV above what follows from that group's gap of the insulator. In the check's LaScO₃ on Si, the insulator's conduction edge over the channel's valence edge is 0.18 eV below one group's measured value, and the barrier for holes is within 0.1 eV of what follows from that group's gap of the insulator. Nitrogen moves the valence edge, and this design may miss by another amount.", "this_stack": {"electron_barrier_ev": 1.478, "hole_barrier_ev": 1.489, "r2scan_gap_at_one_k_point_ev": 1.061}, "mean_of_all_stacks": {"electron_barrier_ev": 1.389, "hole_barrier_ev": 1.575, "percent_with_a_gap": 70.0}, "partly_crystallised": false, "strongest_bragg_peak_of_the_cations": 0.304, "mean_atom_of_the_channel_faces": {"bonds_to_insulator_anions": 2.0, "bonds_to_insulator_cations": 0.0, "bonds_along_the_face": 0.0, "share_with_under_four_bonds": 0.0}, "largest_force_left_ev_angstrom": 0.06, "quench_ps": 13.8, "structure_from_learned_potential": {"lattice_angstrom": [[10.88, 0.0, 0.0], [0.0, 10.88, 0.0], [0.0, 0.0, 31.16]], "sites_fractional": [["Si", 0.0181, 0.0173, 0.4378], ["Si", 0.226, 0.2282, 0.4387], ["Si", 0.9829, 0.4791, 0.4372], ["Si", 0.2635, 0.7694, 0.4429], ["Si", 0.4809, 0.9665, 0.4364], ["Si", 0.7591, 0.2782, 0.4415], ["Si", 0.5067, 0.5337, 0.4344], ["Si", 0.7151, 0.7316, 0.4366], ["Si", 0.1227, 0.3708, 0.3937], ["Si", 0.3742, 0.1215, 0.3964], ["Si", 0.126, 0.8752, 0.3956], ["Si", 0.3615, 0.6321, 0.3931], ["Si", 0.6222, 0.3841, 0.3943], ["Si", 0.8667, 0.126, 0.3971], ["Si", 0.6183, 0.8686, 0.3897], ["Si", 0.8711, 0.626, 0.3963], ["Si", 0.9954, 0.2463, 0.3504], ["Si", 0.25, 0.9994, 0.3502], ["Si", 0.9989, 0.7496, 0.3516], ["Si", 0.2465, 0.4978, 0.3499], ["Si", 0.4998, 0.2501, 0.3517], ["Si", 0.7484, 0.9999, 0.3503], ["Si", 0.4931, 0.7458, 0.3476], ["Si", 0.7512, 0.5013, 0.3496], ["Si", 0.125, 0.125, 0.3055], ["Si", 0.375, 0.375, 0.3055], ["Si", 0.125, 0.625, 0.3055], ["Si", 0.375, 0.875, 0.3055], ["Si", 0.625, 0.125, 0.3055], ["Si", 0.875, 0.375, 0.3055], ["Si", 0.625, 0.625, 0.3055], ["Si", 0.875, 0.875, 0.3055], ["Si", 0.0, 0.0, 0.2619], ["Si", 0.25, 0.25, 0.2619], ["Si", 0.0, 0.5, 0.2619], ["Si", 0.25, 0.75, 0.2619], ["Si", 0.5, 0.0, 0.2619], ["Si", 0.75, 0.25, 0.2619], ["Si", 0.5, 0.5, 0.2619], ["Si", 0.75, 0.75, 0.2619], ["Si", 0.125, 0.375, 0.2182], ["Si", 0.375, 0.125, 0.2182], ["Si", 0.125, 0.875, 0.2182], ["Si", 0.375, 0.625, 0.2182], ["Si", 0.625, 0.375, 0.2182], ["Si", 0.875, 0.125, 0.2182], ["Si", 0.625, 0.875, 0.2182], ["Si", 0.875, 0.625, 0.2182], ["Si", 0.0, 0.25, 0.1746], ["Si", 0.25, 0.0, 0.1746], ["Si", 0.0, 0.75, 0.1746], ["Si", 0.25, 0.5, 0.1746], ["Si", 0.5, 0.25, 0.1746], ["Si", 0.75, 0.0, 0.1746], ["Si", 0.5, 0.75, 0.1746], ["Si", 0.75, 0.5, 0.1746], ["Si", 0.125, 0.125, 0.1309], ["Si", 0.375, 0.375, 0.1309], ["Si", 0.125, 0.625, 0.1309], ["Si", 0.375, 0.875, 0.1309], ["Si", 0.625, 0.125, 0.1309], ["Si", 0.875, 0.375, 0.1309], ["Si", 0.625, 0.625, 0.1309], ["Si", 0.875, 0.875, 0.1309], ["Si", 0.002, 0.0006, 0.086], ["Si", 0.2522, 0.2466, 0.0869], ["Si", 0.0014, 0.4986, 0.0876], ["Si", 0.2535, 0.7484, 0.0875], ["Si", 0.5065, 0.9943, 0.0882], ["Si", 0.7517, 0.2506, 0.0866], ["Si", 0.5046, 0.4975, 0.0859], ["Si", 0.7517, 0.748, 0.0859], ["Si", 0.1247, 0.3706, 0.0441], ["Si", 0.3849, 0.121, 0.0458], ["Si", 0.1343, 0.8779, 0.0433], ["Si", 0.3807, 0.6247, 0.0432], ["Si", 0.6334, 0.3777, 0.0405], ["Si", 0.8802, 0.1298, 0.0422], ["Si", 0.6301, 0.8738, 0.0414], ["Si", 0.8781, 0.6224, 0.0426], ["Si", 0.9856, 0.2725, 0.9968], ["Si", 0.2845, 0.9822, 0.0007], ["Si", 0.0266, 0.7305, 0.0032], ["Si", 0.2368, 0.5098, 0.0033], ["Si", 0.523, 0.2276, 0.0018], ["Si", 0.7407, 0.0198, 0.9997], ["Si", 0.4863, 0.7664, 0.9982], ["Si", 0.7789, 0.4841, 0.9949], ["O", 0.98, 0.9655, 0.4852], ["O", 0.5513, 0.0073, 0.4805], ["O", 0.7274, 0.5465, 0.9516], ["La", 0.8104, 0.7598, 0.9046], ["N", 0.5257, 0.3579, 0.5757], ["O", 0.9944, 0.779, 0.9549], ["O", 0.0796, 0.3693, 0.795], ["O", 0.3489, 0.3709, 0.86], ["Hf", 0.6641, 0.339, 0.8288], ["O", 0.2839, 0.9796, 0.7875], ["La", 0.984, 0.5646, 0.8056], ["O", 0.5394, 0.0773, 0.6528], ["La", 0.4266, 0.8531, 0.8967], ["O", 0.8804, 0.3757, 0.984], ["Hf", 0.4666, 0.5089, 0.6095], ["O", 0.2715, 0.2741, 0.4856], ["Hf", 0.4425, 0.8586, 0.7783], ["O", 0.3737, 0.6259, 0.8856], ["O", 0.2079, 0.8514, 0.8898], ["La", 0.9219, 0.3659, 0.5373], ["O", 0.4458, 0.4607, 0.4763], ["N", 0.4075, 0.8324, 0.7168], ["O", 0.6274, 0.3214, 0.8913], ["O", 0.7525, 0.1659, 0.8407], ["O", 0.7669, 0.9576, 0.7336], ["O", 0.1209, 0.1282, 0.8684], ["La", 0.5795, 0.7974, 0.5281], ["O", 0.3747, 0.463, 0.6761], ["O", 0.8268, 0.1101, 0.6638], ["O", 0.1699, 0.6884, 0.6635], ["O", 0.1026, 0.7148, 0.767], ["O", 0.4619, 0.2746, 0.9573], ["La", 0.1141, 0.8792, 0.8208], ["La", 0.2902, 0.6521, 0.7241], ["La", 0.4752, 0.2049, 0.5151], ["O", 0.0284, 0.9362, 0.687], ["O", 0.35, 0.7101, 0.803], ["O", 0.7802, 0.8401, 0.5608], ["Hf", 0.9219, 0.0647, 0.7192], ["O", 0.0485, 0.218, 0.9541], ["La", 0.1741, 0.6511, 0.9147], ["O", 0.7967, 0.9802, 0.9534], ["O", 0.0213, 0.4726, 0.6961], ["O", 0.8046, 0.702, 0.833], ["La", 0.2447, 0.0096, 0.7039], ["La", 0.038, 0.0022, 0.9254], ["O", 0.5535, 0.2848, 0.7815], ["La", 0.7768, 0.619, 0.6027], ["La", 0.1208, 0.093, 0.5395], ["La", 0.6353, 0.7431, 0.6982], ["O", 0.9666, 0.008, 0.7844], ["N", 0.8149, 0.7671, 0.6557], ["La", 0.1704, 0.3459, 0.7306], ["Hf", 0.4407, 0.0187, 0.6023], ["O", 0.3354, 0.1003, 0.5567], ["N", 0.2987, 0.5621, 0.5855], ["La", 0.2493, 0.4921, 0.5147], ["La", 0.8084, 0.4095, 0.718], ["La", 0.383, 0.1641, 0.8105], ["La", 0.2661, 0.2387, 0.9164], ["O", 0.2792, 0.4652, 0.9556], ["La", 0.6808, 0.2347, 0.6159], ["La", 0.9789, 0.724, 0.7015], ["La", 0.5234, 0.4848, 0.9229], ["La", 0.9612, 0.7352, 0.5166], ["N", 0.7057, 0.2468, 0.4914], ["O", 0.8304, 0.3999, 0.6043], ["O", 0.877, 0.3759, 0.452], ["O", 0.6358, 0.8953, 0.88], ["O", 0.57, 0.6147, 0.5643], ["O", 0.2826, 0.9777, 0.6344], ["O", 0.0234, 0.6363, 0.5816], ["O", 0.8394, 0.2179, 0.7475], ["O", 0.5279, 0.7164, 0.9515], ["Hf", 0.6844, 0.614, 0.7934], ["O", 0.7679, 0.8149, 0.4763], ["O", 0.0411, 0.5166, 0.4837], ["O", 0.5985, 0.0794, 0.5649], ["O", 0.9268, 0.9115, 0.8708], ["O", 0.3767, 0.8668, 0.4553], ["O", 0.2399, 0.0474, 0.9571], ["O", 0.3479, 0.4681, 0.7666], ["O", 0.8301, 0.6188, 0.7467], ["O", 0.6235, 0.3092, 0.6895], ["O", 0.5992, 0.5878, 0.6484], ["O", 0.5372, 0.0227, 0.7885], ["La", 0.8903, 0.9421, 0.6177], ["O", 0.6288, 0.1222, 0.9862], ["La", 0.7515, 0.9242, 0.8092], ["La", 0.2288, 0.7821, 0.5992], ["N", 0.6045, 0.638, 0.459], ["O", 0.0914, 0.1588, 0.7225], ["O", 0.4433, 0.8478, 0.5824], ["O", 0.8199, 0.569, 0.5278], ["O", 0.0242, 0.6347, 0.8707], ["La", 0.1184, 0.49, 0.6216], ["Hf", 0.4803, 0.3859, 0.7232], ["Hf", 0.3941, 0.5322, 0.8283], ["O", 0.1312, 0.6203, 0.9924], ["O", 0.6058, 0.5178, 0.7405], ["O", 0.1192, 0.1252, 0.4542], ["O", 0.2104, 0.7138, 0.4875], ["N", 0.5746, 0.5171, 0.8377], ["N", 0.6105, 0.7733, 0.7776], ["La", 0.7719, 0.0386, 0.5094], ["O", 0.3819, 0.8735, 0.9823], ["O", 0.0696, 0.9061, 0.5699], ["La", 0.6362, 0.1113, 0.9041], ["O", 0.9089, 0.1378, 0.5563], ["La", 0.6388, 0.4676, 0.5152], ["La", 0.6166, 0.1078, 0.7214], ["La", 0.9635, 0.2016, 0.8178], ["O", 0.4295, 0.0849, 0.8817], ["O", 0.3675, 0.2222, 0.7295], ["O", 0.1164, 0.352, 0.5598], ["O", 0.8071, 0.4265, 0.8041]]}, "structure_after_r2scan": {"lattice_angstrom": [[10.88, 0.0, 0.0], [0.0, 10.88, 0.0], [0.0, 0.0, 31.16]], "sites_fractional": [["Si", 0.0177, 0.0191, 0.4355], ["Si", 0.2267, 0.2289, 0.4366], ["Si", 0.9827, 0.4794, 0.4358], ["Si", 0.2631, 0.7702, 0.4413], ["Si", 0.4803, 0.9675, 0.4352], ["Si", 0.7596, 0.2799, 0.4403], ["Si", 0.5067, 0.5345, 0.4338], ["Si", 0.7154, 0.732, 0.4356], ["Si", 0.123, 0.3724, 0.3925], ["Si", 0.3754, 0.1228, 0.3953], ["Si", 0.1254, 0.8757, 0.3944], ["Si", 0.3617, 0.632, 0.3924], ["Si", 0.6222, 0.3856, 0.3938], ["Si", 0.8648, 0.1274, 0.3962], ["Si", 0.6183, 0.8688, 0.389], ["Si", 0.8712, 0.6267, 0.3956], ["Si", 0.9954, 0.2464, 0.3498], ["Si", 0.2507, 0.9996, 0.3496], ["Si", 0.9989, 0.7493, 0.3508], ["Si", 0.2472, 0.4984, 0.3491], ["Si", 0.5009, 0.2509, 0.351], ["Si", 0.748, 0.9996, 0.3497], ["Si", 0.4933, 0.7459, 0.3472], ["Si", 0.7514, 0.5016, 0.3491], ["Si", 0.125, 0.125, 0.3055], ["Si", 0.375, 0.375, 0.3055], ["Si", 0.125, 0.625, 0.3055], ["Si", 0.375, 0.875, 0.3055], ["Si", 0.625, 0.125, 0.3055], ["Si", 0.875, 0.375, 0.3055], ["Si", 0.625, 0.625, 0.3055], ["Si", 0.875, 0.875, 0.3055], ["Si", 0.0, 0.0, 0.2619], ["Si", 0.25, 0.25, 0.2619], ["Si", 0.0, 0.5, 0.2619], ["Si", 0.25, 0.75, 0.2619], ["Si", 0.5, 0.0, 0.2619], ["Si", 0.75, 0.25, 0.2619], ["Si", 0.5, 0.5, 0.2619], ["Si", 0.75, 0.75, 0.2619], ["Si", 0.125, 0.375, 0.2182], ["Si", 0.375, 0.125, 0.2182], ["Si", 0.125, 0.875, 0.2182], ["Si", 0.375, 0.625, 0.2182], ["Si", 0.625, 0.375, 0.2182], ["Si", 0.875, 0.125, 0.2182], ["Si", 0.625, 0.875, 0.2182], ["Si", 0.875, 0.625, 0.2182], ["Si", 0.0, 0.25, 0.1746], ["Si", 0.25, 0.0, 0.1746], ["Si", 0.0, 0.75, 0.1746], ["Si", 0.25, 0.5, 0.1746], ["Si", 0.5, 0.25, 0.1746], ["Si", 0.75, 0.0, 0.1746], ["Si", 0.5, 0.75, 0.1746], ["Si", 0.75, 0.5, 0.1746], ["Si", 0.125, 0.125, 0.1309], ["Si", 0.375, 0.375, 0.1309], ["Si", 0.125, 0.625, 0.1309], ["Si", 0.375, 0.875, 0.1309], ["Si", 0.625, 0.125, 0.1309], ["Si", 0.875, 0.375, 0.1309], ["Si", 0.625, 0.625, 0.1309], ["Si", 0.875, 0.875, 0.1309], ["Si", 0.0014, 0.0011, 0.0859], ["Si", 0.2509, 0.2476, 0.0871], ["Si", 0.0004, 0.4992, 0.0877], ["Si", 0.2525, 0.7488, 0.0869], ["Si", 0.5046, 0.9962, 0.0882], ["Si", 0.7509, 0.2511, 0.0869], ["Si", 0.5033, 0.4989, 0.0858], ["Si", 0.7508, 0.7487, 0.0863], ["Si", 0.1229, 0.3705, 0.0442], ["Si", 0.3814, 0.1221, 0.0457], ["Si", 0.1302, 0.8769, 0.0425], ["Si", 0.38, 0.625, 0.042], ["Si", 0.6315, 0.3778, 0.0409], ["Si", 0.8789, 0.1309, 0.0423], ["Si", 0.6291, 0.8754, 0.0421], ["Si", 0.8745, 0.622, 0.0429], ["Si", 0.9829, 0.274, 0.9967], ["Si", 0.2813, 0.9825, 0.0008], ["Si", 0.0211, 0.7287, 0.0025], ["Si", 0.2327, 0.5106, 0.003], ["Si", 0.5199, 0.2294, 0.002], ["Si", 0.7372, 0.0226, 0.0003], ["Si", 0.488, 0.7695, 0.998], ["Si", 0.7759, 0.4836, 0.995], ["O", 0.9797, 0.9681, 0.4828], ["O", 0.5506, 0.0083, 0.4792], ["O", 0.7214, 0.5454, 0.9519], ["La", 0.7823, 0.771, 0.9093], ["N", 0.5231, 0.3593, 0.5746], ["O", 0.9835, 0.7717, 0.9538], ["O", 0.0643, 0.3639, 0.7928], ["O", 0.3297, 0.3762, 0.8609], ["Hf", 0.6542, 0.3345, 0.8271], ["O", 0.2735, 0.9751, 0.7875], ["La", 0.974, 0.5591, 0.8011], ["O", 0.5314, 0.077, 0.6525], ["La", 0.4152, 0.8633, 0.8982], ["O", 0.8802, 0.3787, 0.9826], ["Hf", 0.4668, 0.5092, 0.6088], ["O", 0.2716, 0.273, 0.4838], ["Hf", 0.4341, 0.8568, 0.7787], ["O", 0.3697, 0.631, 0.8867], ["O", 0.2005, 0.8527, 0.8918], ["La", 0.9222, 0.3686, 0.5374], ["O", 0.4455, 0.4608, 0.4753], ["N", 0.4053, 0.8351, 0.7169], ["O", 0.6212, 0.3224, 0.8901], ["O", 0.7457, 0.1647, 0.8398], ["O", 0.7548, 0.9519, 0.7316], ["O", 0.1151, 0.13, 0.8678], ["La", 0.5817, 0.7992, 0.5282], ["O", 0.3663, 0.4616, 0.6755], ["O", 0.823, 0.1062, 0.6615], ["O", 0.1691, 0.6855, 0.6618], ["O", 0.0962, 0.7079, 0.762], ["O", 0.4601, 0.2774, 0.9574], ["La", 0.1072, 0.8591, 0.8202], ["La", 0.2903, 0.6499, 0.7222], ["La", 0.4742, 0.2058, 0.5147], ["O", 0.0234, 0.9361, 0.685], ["O", 0.3377, 0.7099, 0.8022], ["O", 0.78, 0.8419, 0.5589], ["Hf", 0.9116, 0.0579, 0.7183], ["O", 0.0445, 0.2178, 0.954], ["La", 0.1689, 0.6487, 0.9131], ["O", 0.791, 0.9811, 0.9537], ["O", 0.0087, 0.4705, 0.6947], ["O", 0.7939, 0.6906, 0.8377], ["La", 0.2401, 0.0107, 0.7039], ["La", 0.034, 0.9987, 0.9233], ["O", 0.5411, 0.2796, 0.7805], ["La", 0.7738, 0.6168, 0.6024], ["La", 0.1211, 0.0954, 0.538], ["La", 0.6373, 0.7465, 0.6994], ["O", 0.9538, 0.9947, 0.783], ["N", 0.8128, 0.7678, 0.6537], ["La", 0.159, 0.3431, 0.7294], ["Hf", 0.4354, 0.0192, 0.6017], ["O", 0.3326, 0.1024, 0.5558], ["N", 0.3001, 0.5635, 0.5837], ["La", 0.2482, 0.4912, 0.5138], ["La", 0.7942, 0.408, 0.7174], ["La", 0.3683, 0.1593, 0.8107], ["La", 0.259, 0.2419, 0.9173], ["O", 0.2719, 0.4643, 0.9551], ["La", 0.6767, 0.2311, 0.6159], ["La", 0.9753, 0.7199, 0.6988], ["La", 0.5177, 0.4863, 0.9213], ["La", 0.9604, 0.737, 0.5158], ["N", 0.7058, 0.2487, 0.49], ["O", 0.8205, 0.3973, 0.6016], ["O", 0.8797, 0.3741, 0.4505], ["O", 0.6263, 0.9015, 0.8807], ["O", 0.5693, 0.6158, 0.5639], ["O", 0.2763, 0.9801, 0.6331], ["O", 0.0245, 0.6308, 0.5805], ["O", 0.8233, 0.2103, 0.7452], ["O", 0.5361, 0.7276, 0.9509], ["Hf", 0.6742, 0.6119, 0.7954], ["O", 0.7703, 0.8168, 0.4743], ["O", 0.0412, 0.5184, 0.482], ["O", 0.5957, 0.0782, 0.5647], ["O", 0.9142, 0.9093, 0.8715], ["O", 0.3751, 0.8689, 0.4534], ["O", 0.2374, 0.0459, 0.9567], ["O", 0.3357, 0.4651, 0.7665], ["O", 0.8169, 0.6231, 0.7458], ["O", 0.6127, 0.3085, 0.6888], ["O", 0.5973, 0.5873, 0.6488], ["O", 0.5261, 0.0212, 0.7895], ["La", 0.8892, 0.9412, 0.6163], ["O", 0.6257, 0.124, 0.9864], ["La", 0.7438, 0.9222, 0.8099], ["La", 0.2268, 0.7821, 0.5971], ["N", 0.6048, 0.6388, 0.4575], ["O", 0.0792, 0.1542, 0.7263], ["O", 0.4393, 0.8496, 0.5807], ["O", 0.8176, 0.5729, 0.5266], ["O", 0.0686, 0.653, 0.854], ["La", 0.125, 0.4885, 0.6215], ["Hf", 0.4701, 0.3836, 0.7234], ["Hf", 0.3786, 0.5337, 0.8284], ["O", 0.127, 0.6201, 0.992], ["O", 0.5932, 0.5157, 0.7408], ["O", 0.1199, 0.1258, 0.4511], ["O", 0.2105, 0.714, 0.4859], ["N", 0.5591, 0.5107, 0.8368], ["N", 0.6029, 0.7721, 0.7795], ["La", 0.7731, 0.0408, 0.5079], ["O", 0.3812, 0.8749, 0.9831], ["O", 0.0684, 0.9046, 0.5665], ["La", 0.6309, 0.1156, 0.9041], ["O", 0.9113, 0.1412, 0.5537], ["La", 0.6382, 0.4678, 0.5151], ["La", 0.6062, 0.106, 0.722], ["La", 0.9595, 0.1899, 0.8159], ["O", 0.4218, 0.0892, 0.8818], ["O", 0.3535, 0.2176, 0.7281], ["O", 0.1176, 0.3505, 0.559], ["O", 0.7921, 0.4253, 0.8016]]}, "definitions": "The barrier for holes is the channel's valence edge less the insulator's, and that for electrons is the insulator's conduction edge less the channel's. By our own rule, the glass's valence edge passes over one filled level for every 20 anions, which in oxides usually puts it 0.2 to 0.7 eV under the highest, and with nitrogen can put it further. Its conduction edge passes over up to as many empty levels that are spread over fewer than ten atoms.", "run_times": ["r²SCAN and HSE06 on the channel's crystal in our DFT code (8 atoms): 26 s on 16 vCPUs (Intel Xeon).", "melt, quench and vibrations of the glass with PET-MAD, 6 runs (91 atoms): 1,690 to 2,629 s each on 4 vCPUs (AMD EPYC).", "r²SCAN relaxation of the glass in our DFT code, 6 runs (91 atoms): 607 to 926 s each on 16 vCPUs (AMD EPYC, Intel Xeon).", "levels of the glass in our DFT code, once with HSE06 and twice with dielectric-dependent PBE0, 6 runs (91 atoms): 350 to 591 s each on 16 vCPUs (AMD EPYC, Intel Xeon).", "melt and quench of the insulator on the channel with PET-MAD, 10 runs (204 atoms): 463 to 1,085 s each on 16 vCPUs (AMD EPYC, Intel Xeon).", "r²SCAN relaxation of the stack in our DFT code, 10 runs (204 atoms): 148 to 405 s each on 16 vCPUs (AMD EPYC, Intel Xeon)."]}